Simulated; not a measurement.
{"formula": "NaLi2Np3S6", "space_group": "C2/m", "property": "magnetic ground state among collinear orders", "method": {"name": "r²SCAN", "program": "dft", "known_error": "On compounds of Ce, Yb and the actinides in our tests, it told rightly whether a magnet has a net moment or is an antiferromagnet in 29 of 41, and gave moments to 30 of 43 that have no magnetic order."}, "notes": ["The moments are spins alone, and a site's is that within a sphere whose radius is about 0.4 of its atom's shortest bond.", "A label such as Np1 counts that element's sites, in the structure's order.", "The values with spin–orbit coupling rest on a further run, with no atom moved and the spins started along c. All the others leave it out. A small change in an actinide's spin doesn't show that the coupling matters little.", "A partly filled 5f shell has several states in r²SCAN, and a calculation can end in one that is up to 0.1 eV per atom above the lowest, with another gap and another ranking of the magnetic orders.", "The moments on neptunium are the spins alone, without the orbital moment, which opposes the spin and is usually as large or larger. The real moments on neptunium, and their order, may be quite different, or they may vanish.", "r²SCAN puts the filled 5f levels of neptunium too high and the empty ones too low, so the real gap may be much wider than r²SCAN's.", "The ground state's two gaps alone don't show whether spin–orbit coupling has inverted the bands.", "With spin–orbit coupling a gap in r²SCAN is usually too narrow, unless the bands are inverted, so it needn't be nearer the real one than the gap without."], "caution": "Some of these results are doubtful; see the notes after them.", "values": {"magnetic_order": "ferromagnetic", "kind_of_order_is_decided_in_this_method": false, "net_moment_μB_per_formula_unit": 12.0, "magnetisation_T": 0.52, "site_moments_μB": {"Np1": 3.63, "Np2": 3.63, "S1": -0.04, "S2": -0.03}, "with_spin_orbit": {"sizes_of_spin_moments_μB": {"Np": 3.48}, "net_spin_moment_μB_per_formula_unit": 11.62}, "without_it_on_the_same_k_points": {"sizes_of_spin_moments_μB": {"Np": 3.63}, "net_spin_moment_μB_per_formula_unit": 12.0}}, "structure": {"cell": {"a": 17.253, "b": 4.057, "c": 7.872, "beta": 100.61}, "sites": [["Na", "2a", 0, 0, 0], ["Li", "4i", 0.3319, 0, 0.6623], ["Np", "2c", 0, 0, 0.5], ["Np", "4i", 0.3329, 0, 0.1681], ["S", "4i", 0.1666, 0, 0.5826], ["S", "4i", 0.169, 0, 0.0824], ["S", "4i", 0.4993, 0, 0.2564]], "relaxed_in": "r²SCAN", "starting_structure": "a calculated one from the Alexandria database"}, "ground_state": {"method": "r²SCAN", "program": "dft", "energy_above_hull_meV_per_atom": 25}, "notes_on_the_results": {"notes": ["By their coarse meshes of k-points, the list's energies can be several meV off.", "The magnetic order is undecided, since an order that lay near or below parallel spins in rougher runs has no final run on this structure. The values are for the lowest that has one.", "This is the lowest state found from 14 collinear starts. The list's distances and energies, per Np, are from rougher runs with fewer k-points, on the structure to which parallel spins first relaxed. With the full k-points, the best other state (spins opposed in none of the Np1–Np1 pairs at 4.06 Å, none of Np2–Np2 at 4.06 Å, half of Np1–Np2 at 4.06 Å and none of Np2–Np2 at 6.74 Å) lies 2.0 meV per Np higher. Relaxing the crystal in its magnetic order failed or led to another order, so its structure is not its own minimum. The list leaves out further states, from −1.4 up.", "Parallel spins gain 6.3 meV per Np by a distortion that changes the crystal's symmetry, to which an opposed order led. Much of that gain may come from another filling of the f orbitals, and not from the atoms' moves.", "A distortion to a lower symmetry shifts atoms by up to 0.02 Å, which is averaged out in the structure that is given.", "Another order, which lay 2.2 meV per Np below parallel spins in the rougher runs, has no final run on this state's structure. So their lead may be smaller."]}}